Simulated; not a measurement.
{"material": "amorphous Ta₇₄Ti₂₆ oxide", "family": "optical oxide films and glasses", "design": {"base": "Ta", "second": "Ti", "second_percent": 26, "third": null, "third_percent": 0, "fourth": null, "fourth_percent": 0}, "nominal_atomic_percent": {"O": 70.33, "Ta": 21.96, "Ti": 7.72}, "method": "One cell of this glass, which learned potentials quenched from the melt and DFT then relaxed. One cell's values scatter about the glass's. Springs kept the hot anions from pairing. So fast a quench leaves more disorder than a real glass has, and the composition may really crystallise or unmix. VASP then calculated the cells in r²SCAN+rVV10 at one k-point, without spin. A cell counts as relaxed if no force is over 0.15 eV/Å. A learned potential proposes how the ions follow a strain or a field, and directions in which it slides are pinned. That can leave one cell's modulus a fifth too high. The moduli are Voigt's averages, an upper bound. Neighbours are counted within 1.32 times the cation's usual distance to its three nearest anions, and their means are over the cations. The mean bond length averages each kind of bond's median. The formation energy is from the elements' crystals and molecules, whose runs had their own cutoff and k-meshes, with no correction. The electrons' responses are plain r²SCAN's. The spectrum is of independent electrons on a finer mesh, with the empty bands raised by HSE06's shift. Tauc's line is fitted where α is 30,000 to 200,000 per cm, and no gap is given where it ends well below the cells' lowest transitions. The index is at 633 nm, from ε∞ in a finite field, with that spectrum's dispersion.", "check_against_measurements": {"summary": "Against measurements on dense films and bulk glasses of oxides and oxynitrides, this method's mean error, and its root-mean-square error in a change, were: density 1% low and 5% (45 cases); Young's modulus 18% low and 21% (29 cases); index 1% high and 3% (34 cases); dielectric constant κ 3% low and 37% (76 cases); Tauc gap 13% low and 23% (31 cases, and 1 with no value). Over amorphous materials of all sorts, they were 1% high and 2% for 50 bond lengths, and 1% high and 13% for 53 coordination numbers. No formation energy or thermal conductivity was compared.", "properties": {"density": {"bar": "met", "least_change_taken_as_resolved": "12%"}, "Young's modulus": {"bar": "missed, with an error in a change of 21% (23% among films), against a bar of 11% and 64% for predicting no change", "least_change_taken_as_resolved": "26%"}, "refractive index": {"bar": "missed, with an error in a change of 4.1% among films, against a bar of 3.5% and 19% for predicting no change", "least_change_taken_as_resolved": "7%"}, "dielectric constant κ": {"bar": "missed, with an error in a change of 37% (45% among films), against a bar of 15% and 90% for predicting no change", "least_change_taken_as_resolved": "57%"}, "Tauc gap": {"bar": "missed, with an error in a change of 23%, against a bar of 9% and 39% for predicting no change", "least_change_taken_as_resolved": "26%"}, "mean bond length": {"bar": "missed, with an error in a change of 2.7% among films, against a bar of 2% and 22% for predicting no change", "least_change_taken_as_resolved": "4%"}, "mean coordination number": {"bar": "missed, with an error in a change of 13% (15% among films), against a bar of 10% and 69% for predicting no change", "least_change_taken_as_resolved": "17%"}}}, "atoms_in_the_cell": {"O": 71, "Ta": 22, "Ti": 8}, "density_g_per_cm3": 6.591, "mean_coordination": 5.567, "mean_bond_length_angstrom": 1.937, "formation_energy_ev_per_atom": -3.076, "static_dielectric_constant": 18.431, "refractive_index": 2.125, "tauc_gap_ev": 4.556, "electronic_dielectric_constant": 4.316, "hse06_gap_between_levels_at_gamma_ev": 4.41, "failures": ["It gave no elastic constants. They came out unstable, which this method's noise can cause."], "structure_from_the_learned_potential": {"cubic_cell_side_angstrom": 11.179, "positions_angstrom": {"O": [[9.727, 0.127, 3.752], [2.512, 2.704, 5.704], [5.857, 1.177, 7.036], [0.957, 0.582, 6.957], [1.186, 11.146, 9.573], [4.825, 9.113, 6.851], [10.343, 5.055, 8.134], [10.86, 6.739, 1.619], [7.312, 10.37, 7.833], [2.401, 8.07, 5.508], [5.292, 6.593, 0.684], [5.021, 2.944, 4.943], [3.804, 5.252, 9.621], [2.825, 10.052, 3.646], [3.232, 1.471, 7.992], [2.566, 2.749, 2.893], [8.663, 8.254, 0.482], [11.036, 6.783, 4.711], [4.606, 5.685, 2.876], [7.645, 10.417, 1.942], [0.555, 4.477, 5.476], [8.941, 5.599, 3.305], [4.513, 9.0, 1.613], [9.2, 3.696, 5.988], [1.211, 6.2, 7.111], [2.005, 7.86, 8.593], [3.036, 0.289, 1.215], [4.956, 8.374, 4.2], [7.371, 0.592, 10.544], [9.884, 10.612, 10.949], [6.02, 3.9, 0.98], [1.857, 3.618, 8.614], [5.269, 6.011, 7.306], [0.387, 1.67, 1.584], [8.252, 5.873, 0.605], [1.682, 5.293, 3.424], [0.055, 9.582, 5.206], [0.665, 1.523, 4.371], [5.831, 2.905, 9.543], [10.492, 8.09, 7.3], [11.108, 8.327, 9.925], [10.671, 3.688, 3.413], [8.608, 3.578, 9.783], [8.915, 6.412, 5.915], [7.098, 7.571, 2.557], [3.413, 3.454, 0.474], [2.201, 7.753, 2.432], [7.976, 1.805, 7.982], [9.435, 0.653, 6.296], [1.194, 5.936, 9.915], [7.391, 4.653, 7.669], [0.736, 4.254, 0.803], [2.779, 5.93, 0.579], [10.762, 2.347, 8.293], [9.297, 6.8, 9.403], [2.362, 8.79, 11.052], [7.086, 7.6, 8.219], [8.86, 3.198, 1.243], [3.383, 5.42, 5.363], [6.669, 5.513, 9.957], [6.992, 9.074, 10.211], [8.48, 9.248, 5.486], [4.659, 3.594, 7.271], [6.477, 5.59, 5.173], [7.082, 0.098, 4.768], [5.206, 10.877, 9.192], [0.801, 9.958, 1.407], [9.4, 8.55, 3.261], [1.601, 2.254, 10.53], [3.813, 0.062, 5.593], [4.62, 8.019, 9.461]], "Ta": [[7.674, 4.136, 0.134], [7.74, 7.177, 10.147], [9.33, 3.49, 7.977], [2.967, 7.311, 9.996], [8.115, 10.216, 0.163], [6.416, 1.229, 8.978], [2.065, 4.245, 10.353], [9.945, 4.997, 4.856], [2.658, 9.558, 1.87], [1.436, 1.637, 8.539], [0.495, 9.856, 10.719], [8.33, 10.216, 3.771], [0.033, 6.835, 8.537], [4.117, 1.791, 6.251], [5.298, 7.481, 2.458], [5.775, 9.209, 8.448], [2.26, 1.952, 1.232], [5.384, 4.705, 8.633], [3.74, 9.33, 5.219], [11.046, 0.245, 5.466], [1.709, 6.251, 5.355], [9.088, 7.085, 2.137]], "Ti": [[7.642, 0.379, 6.523], [1.424, 6.193, 1.92], [1.45, 3.153, 4.345], [10.647, 3.211, 1.69], [7.236, 6.181, 6.738], [4.984, 4.641, 5.604], [4.536, 5.016, 1.199], [10.009, 8.219, 5.576]]}}, "structure_relaxed_by_dft": {"cubic_cell_side_angstrom": 11.148, "positions_angstrom": {"O": [[9.678, 0.091, 3.736], [2.523, 2.675, 5.673], [5.852, 1.172, 7.052], [0.963, 0.579, 6.905], [1.185, 11.115, 9.544], [4.8, 9.122, 6.871], [10.312, 5.073, 8.016], [10.82, 6.703, 1.607], [7.302, 10.381, 7.886], [2.43, 8.002, 5.487], [5.243, 6.562, 0.707], [5.071, 2.938, 4.929], [3.784, 5.25, 9.566], [2.742, 10.006, 3.678], [3.25, 1.447, 7.969], [2.601, 2.741, 2.865], [8.667, 8.237, 0.486], [11.017, 6.724, 4.694], [4.568, 5.688, 2.915], [7.565, 10.386, 1.955], [0.548, 4.424, 5.451], [8.883, 5.555, 3.279], [4.479, 8.982, 1.622], [9.134, 3.653, 5.927], [1.259, 6.152, 7.103], [1.991, 7.839, 8.581], [3.033, 0.261, 1.207], [4.991, 8.41, 4.203], [7.376, 0.618, 10.525], [9.853, 10.605, 10.94], [6.0, 3.9, 1.076], [1.867, 3.61, 8.558], [5.248, 6.042, 7.279], [0.395, 1.642, 1.556], [8.203, 5.84, 0.607], [1.678, 5.232, 3.405], [0.066, 9.538, 5.186], [0.652, 1.531, 4.327], [5.941, 2.972, 9.613], [10.449, 8.034, 7.238], [11.058, 8.322, 9.872], [10.634, 3.681, 3.361], [8.643, 3.668, 9.723], [8.873, 6.394, 5.851], [7.077, 7.578, 2.54], [3.423, 3.441, 0.447], [2.2, 7.69, 2.45], [7.956, 1.845, 7.97], [9.427, 0.672, 6.288], [1.179, 5.917, 9.897], [7.358, 4.689, 7.603], [0.728, 4.225, 0.789], [2.765, 5.893, 0.569], [10.742, 2.349, 8.258], [9.302, 6.755, 9.385], [2.323, 8.753, 11.048], [7.073, 7.617, 8.214], [8.815, 3.16, 1.181], [3.369, 5.317, 5.349], [6.64, 5.525, 9.938], [6.959, 9.051, 10.22], [8.404, 9.188, 5.492], [4.69, 3.567, 7.272], [6.431, 5.67, 5.124], [7.074, 0.126, 4.792], [5.175, 10.883, 9.218], [0.767, 9.918, 1.435], [9.373, 8.484, 3.312], [1.615, 2.247, 10.486], [3.87, 0.081, 5.526], [4.602, 8.01, 9.467]], "Ta": [[7.603, 4.096, 0.092], [7.747, 7.164, 10.13], [9.306, 3.491, 7.919], [2.95, 7.275, 9.992], [8.085, 10.194, 0.186], [6.402, 1.245, 8.988], [2.066, 4.229, 10.312], [9.911, 4.958, 4.822], [2.613, 9.521, 1.892], [1.442, 1.631, 8.494], [0.48, 9.837, 10.697], [8.258, 10.165, 3.776], [0.04, 6.826, 8.498], [4.134, 1.794, 6.229], [5.269, 7.472, 2.463], [5.752, 9.211, 8.467], [2.27, 1.933, 1.215], [5.386, 4.73, 8.596], [3.74, 9.312, 5.217], [11.013, 0.237, 5.416], [1.712, 6.208, 5.343], [9.042, 7.046, 2.128]], "Ti": [[7.633, 0.396, 6.537], [1.405, 6.147, 1.91], [1.47, 3.146, 4.308], [10.598, 3.176, 1.652], [7.215, 6.238, 6.691], [5.004, 4.635, 5.589], [4.516, 4.976, 1.253], [9.967, 8.189, 5.505]]}}, "run_times": ["melt and quench on the learned potential PET-MAD-S 1.6 (with VASP's single points, to correct its pressure), 6 runs (98 to 101 atoms): 7,292 to 8,422 s each on 4 vCPUs (AMD EPYC).", "r²SCAN+rVV10 relaxation in VASP, 6 runs (98 to 101 atoms): 612 to 6,377 s each on 16 vCPUs (AMD EPYC).", "r²SCAN response to a field in VASP, 4 runs (98 to 101 atoms): 1,317 to 2,195 s each on 16 vCPUs (AMD EPYC, Intel Xeon).", "r²SCAN response to a field in VASP (again, by damped steps, as the Born charges had missed their sum rule), 2 runs (101 atoms): 2,015 to 2,637 s each on 16 vCPUs (Intel Xeon).", "r²SCAN+rVV10 force constants in VASP, 4 runs (98 to 101 atoms): 597 to 1,567 s each on 16 vCPUs (AMD EPYC, Intel Xeon).", "r²SCAN+rVV10 elastic constants in VASP, with no result: 1,687 s on 16 vCPUs (AMD EPYC).", "HSE06 levels in VASP, 4 runs (98 to 101 atoms): 348 to 544 s each on 16 vCPUs (AMD EPYC).", "r²SCAN optical spectrum in VASP, 4 runs (98 to 101 atoms): 574 to 835 s each on 16 vCPUs (AMD EPYC, Intel Xeon).", "r²SCAN+rVV10 elastic constants in VASP, 5 runs (98 to 101 atoms): 982 to 1,559 s each on 16 vCPUs (AMD EPYC, Intel Xeon)."]}